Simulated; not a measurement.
{"material": "Zr₂Ni on GaN(10-10)", "family": "contacts to nitride semiconductors", "design": {"semiconductor": "GaN", "face": "(10-10)", "contact": "Zr2Ni"}, "name": "Zr₂Ni on GaN(10-10)", "semiconductor": "GaN", "semiconductor_face": "(10-10)", "contact": "Zr2Ni", "contact_structure": "relaxed from COD 1539772", "contact_space_group": "I4/mcm", "spin": "none, so any magnetic order is left out", "terminating_element": null, "segregated_element": null, "method": "Periodic cells of alternating semiconductor and contact, each with two interfaces and its own orientation of the contact, which takes the strain. The learned potential PET-MAD chose each cell's endings and arrangement. Our DFT code then relaxed all but the semiconductor's middle in r²SCAN (PAW, 480 eV). A barrier joins r²SCAN's Fermi level to the bulk's HSE06 band edges through the electrostatic potential in that middle, with spin–orbit coupling in the valence edge. It and the interface energy are means of the cell's two interfaces. The interface energy is against the bulk semiconductor and the strained contact, whose strain energy is the learned potential's, at the chemical potentials given, which are in the middle of any range that is left free, and against the pure element for any added atoms. That with no reservoir has each cell at the potentials that favour it least, of those that the two crystals allow. A relaxation has settled once its forces are under 0.12 eV/Å and the next step promises under 0.03 eV, or once they are under 0.35 eV/Å and two steps have gained under 0.03 eV.", "check_against_measurements": {"summary": "This method failed its comparison with measurements on such contacts. Against published electron barriers of 13 contacts on GaN and AlN, it was 1.16 eV off (root mean square), though studies of n-type and p-type layers differ by more than that among themselves. Within one study, the difference between two contacts was 1.00 eV off, which is worse than the 0.42 eV of predicting none. AlGaN₂, BN, most compounds and interface energies are unchecked. That comparison came before the search was made to favour stoichiometric faces, and a rerun of most of its cases was still worse than predicting none. The calculated gaps of GaN and AlN are 3.15 and 5.61 eV, against a measured 3.43 (Liu et al., MRS Proceedings) and 6.02 (Physical Review B 82, 075208, 2010). So these values are this method's, and aren't known to be a real contact's.", "properties": {}}, "notes": ["every interface is clean and at 0 K; the search lets the outer 3 to 4 Å of each crystal mix, which for a reactive metal can take up most or all of the contact, as that may be only 11 Å thick", "the search is short and can miss the lowest arrangement, and the barriers have no image lowering or band bending", "the k-mesh is shifted to leave out the zone's centre, so states at a band's very edge aren't sampled; a negative barrier means that the Fermi level lies in the band, and its size is rough", "VASP supplied the band edges' small steps from the k-mesh to the true extrema, and the spin–orbit shift", "in choosing the cells, any more or less N than a stoichiometric face has was priced at whichever end of the semiconductor's range of chemical potentials favours it least"], "caution": "Some of these results are doubtful; see the notes after them.", "electron_barrier_eV": 0.71, "hole_barrier_eV": 2.44, "hse06_band_gap_eV": 3.15, "interface_energy_J_per_m2": -0.83, "interface_energy_with_no_reservoir_J_per_m2": -0.36, "values_are": "means over the cells", "cells_without_a_result": 0, "barrier_standard_error_eV": 0.16, "barrier_standard_error_is": "from the 0.27 eV by which such a contact's cells usually scatter", "chemical_potentials_against_the_elements_eV": {"Ga": -0.65, "N": -0.65, "Zr": -0.23, "Ni": -0.47}, "cells": [{"contact_face": "(100)", "contact_strains_percent": [-0.9, -1.5], "area_angstrom2": 33.1, "formula": "Ga26N31Ni6Zr16", "electron_barrier_eV": 0.5, "hole_barrier_eV": 2.65, "interface_energy_J_per_m2": -1.49, "rough_electron_barriers_at_the_semiconductors_upper_and_lower_faces_from_the_field_in_its_middle_eV": [0.59, 0.42], "k_mesh": [6, 4, 1], "largest_force_eV_per_angstrom": 0.101, "relaxation_settled": true, "thickest_mixed_layer_angstrom": 3.9, "contact_atoms": 22, "contact_atoms_over_3.6_angstrom_from_the_semiconductors": 5, "structure_from_the_learned_potential": {"lattice_angstrom": [[0.0, 5.194, 0.0], [-6.377, 0.0, 0.0], [3.108, 0.323, 31.833]], "species": ["Ni", "Ni", "N", "Zr", "Ga", "Zr", "Zr", "N", "N", "Ga", "N", "Zr", "Ga", "N", "Ga", "N", "N", "N", "Ga", "Ga", "Ga", "N", "Ga", "N", "Ga", "N", "Ga", "N", "Ga", "N", "Ga", "N", "Ga", "N", "Ga", "N", "Ga", "N", "Ga", "N", "Ga", "N", "Ga", "N", "Ga", "N", "Ga", "N", "Ga", "N", "Ga", "N", "Ga", "Ga", "N", "N", "Ga", "N", "Ga", "N", "N", "N", "Zr", "Zr", "Zr", "N", "Zr", "Ni", "Ni", "Zr", "Zr", "Zr", "Zr", "Ni", "Ni", "Zr", "Zr", "Zr", "Zr"], "cartesian_positions_angstrom": [[-3.375, 3.813, -13.136], [-3.259, 1.026, -13.091], [-0.383, 3.828, -12.756], [-5.363, 2.382, -12.004], [-2.543, 2.413, -11.254], [-0.855, 4.924, -11.006], [-4.109, 4.977, -10.701], [-5.579, 3.514, -10.217], [-6.027, 0.88, -9.356], [-0.713, 2.55, -9.302], [-2.958, 0.583, -9.21], [-4.281, 2.256, -8.962], [-6.328, 5.191, -7.517], [-0.036, 3.214, -7.46], [-3.097, 5.12, -7.378], [-3.265, 3.199, -7.3], [-4.753, 0.646, -6.527], [-1.523, 0.607, -6.49], [-1.626, 2.563, -6.443], [-4.859, 2.603, -6.306], [-4.78, 0.028, -4.607], [-4.8, 3.267, -4.561], [-1.578, -0.006, -4.614], [-1.594, 3.227, -4.622], [0.0, 2.599, -3.682], [0.0, 0.642, -3.682], [-3.188, 2.599, -3.682], [-3.188, 0.642, -3.682], [-3.188, 0.002, -1.841], [-3.188, 3.239, -1.841], [0.0, 0.002, -1.841], [0.0, 3.239, -1.841], [-4.783, 2.599, -0.92], [-4.783, 0.642, -0.92], [-1.594, 2.599, -0.92], [-1.594, 0.642, -0.92], [-1.594, 0.002, 0.92], [-1.594, 3.239, 0.92], [-4.783, 0.002, 0.92], [-4.783, 3.239, 0.92], [-3.188, 2.599, 1.841], [-3.188, 0.642, 1.841], [0.0, 2.599, 1.841], [0.0, 0.642, 1.841], [0.0, 0.002, 3.682], [0.0, 3.239, 3.682], [-3.188, 0.002, 3.682], [-3.188, 3.239, 3.682], [-1.594, 2.603, 4.592], [-1.593, 0.643, 4.617], [-4.782, 2.597, 4.573], [-4.785, 0.644, 4.602], [-4.79, 5.202, 6.413], [-1.579, 5.21, 6.437], [-4.782, 3.251, 6.425], [-1.594, 3.252, 6.467], [-6.354, 2.616, 7.34], [-6.359, 0.656, 7.379], [-3.211, 2.629, 7.345], [-3.206, 0.67, 7.343], [-6.251, 3.183, 9.218], [-3.299, 3.185, 9.245], [-6.361, 0.148, 9.471], [-3.075, 0.119, 9.366], [-1.564, 2.759, 10.328], [-4.638, 0.547, 10.633], [-4.807, 2.75, 10.779], [-0.775, 1.385, 12.267], [-0.763, 4.212, 12.229], [-4.627, 0.211, 12.783], [-2.747, 2.831, 13.376], [-5.846, 2.811, 14.118], [-1.625, 0.214, 14.499], [-3.719, 4.12, 15.447], [-3.719, 1.512, 15.433], [-1.422, 2.782, 16.535], [-5.8, 0.236, 16.341], [-2.583, 0.227, 17.84], [-4.586, 2.842, 17.72]]}, "structure_relaxed_in_r2scan": {"lattice_angstrom": [[0.0, 5.194, 0.0], [-6.377, 0.0, 0.0], [2.861, 0.297, 31.914]], "species": ["Ni", "Ni", "N", "Zr", "Ga", "Zr", "Zr", "N", "N", "Ga", "N", "Zr", "Ga", "N", "Ga", "N", "N", "N", "Ga", "Ga", "Ga", "N", "Ga", "N", "Ga", "N", "Ga", "N", "Ga", "N", "Ga", "N", "Ga", "N", "Ga", "N", "Ga", "N", "Ga", "N", "Ga", "N", "Ga", "N", "Ga", "N", "Ga", "N", "Ga", "N", "Ga", "N", "Ga", "Ga", "N", "N", "Ga", "N", "Ga", "N", "N", "N", "Zr", "Zr", "Zr", "N", "Zr", "Ni", "Ni", "Zr", "Zr", "Zr", "Zr", "Ni", "Ni", "Zr", "Zr", "Zr", "Zr"], "cartesian_positions_angstrom": [[-3.002, 3.774, -13.244], [-2.852, 1.041, -13.175], [-0.02, 3.837, -12.89], [-4.994, 2.412, -12.147], [-2.236, 2.416, -11.29], [-0.408, 4.975, -11.112], [-3.652, 4.899, -10.842], [-5.305, 3.537, -10.289], [-6.024, 0.914, -9.23], [-0.58, 2.61, -9.359], [-2.95, 0.532, -9.15], [-4.204, 2.178, -9.017], [-6.347, 5.231, -7.503], [-0.063, 3.261, -7.455], [-3.121, 5.109, -7.346], [-3.286, 3.187, -7.306], [-4.764, 0.65, -6.472], [-1.542, 0.625, -6.454], [-1.638, 2.575, -6.468], [-4.882, 2.616, -6.344], [-4.784, 0.024, -4.612], [-4.802, 3.262, -4.563], [-1.58, -0.003, -4.617], [-1.597, 3.231, -4.614], [0.0, 2.599, -3.682], [0.0, 0.642, -3.682], [-3.188, 2.599, -3.682], [-3.188, 0.642, -3.682], [-3.188, 0.002, -1.841], [-3.188, 3.239, -1.841], [0.0, 0.002, -1.841], [0.0, 3.239, -1.841], [-4.783, 2.599, -0.92], [-4.783, 0.642, -0.92], [-1.594, 2.599, -0.92], [-1.594, 0.642, -0.92], [-1.594, 0.002, 0.92], [-1.594, 3.239, 0.92], [-4.783, 0.002, 0.92], [-4.783, 3.239, 0.92], [-3.188, 2.599, 1.841], [-3.188, 0.642, 1.841], [0.0, 2.599, 1.841], [0.0, 0.642, 1.841], [0.0, 0.002, 3.682], [0.0, 3.239, 3.682], [-3.188, 0.002, 3.682], [-3.188, 3.239, 3.682], [-1.595, 2.6, 4.605], [-1.594, 0.644, 4.597], [-4.782, 2.596, 4.591], [-4.782, 0.644, 4.591], [-4.785, 5.199, 6.429], [-1.587, 5.206, 6.441], [-4.782, 3.252, 6.42], [-1.598, 3.251, 6.451], [-6.364, 2.621, 7.354], [-6.365, 0.661, 7.34], [-3.206, 2.625, 7.365], [-3.197, 0.659, 7.337], [-6.26, 3.183, 9.211], [-3.33, 3.149, 9.241], [-6.389, 0.222, 9.448], [-3.093, 0.205, 9.41], [-1.576, 2.907, 10.335], [-4.699, 0.606, 10.667], [-4.811, 2.819, 10.773], [-0.808, 1.423, 12.283], [-0.696, 4.24, 12.329], [-4.535, 0.269, 12.754], [-2.726, 2.876, 13.369], [-5.811, 2.802, 14.12], [-1.604, 0.256, 14.546], [-3.7, 4.11, 15.445], [-3.738, 1.483, 15.407], [-1.351, 2.766, 16.512], [-5.787, 0.204, 16.426], [-2.453, 0.25, 17.835], [-4.436, 2.822, 17.657]]}}, {"contact_face": "(110)", "contact_strains_percent": [5.1, -1.5], "area_angstrom2": 49.7, "formula": "Ga54N54Ni12Zr27", "electron_barrier_eV": 0.98, "hole_barrier_eV": 2.17, "interface_energy_J_per_m2": -0.49, "k_mesh": [6, 4, 1], "largest_force_eV_per_angstrom": 0.101, "relaxation_settled": true, "thickest_mixed_layer_angstrom": 2.0, "contact_atoms": 39, "contact_atoms_over_3.6_angstrom_from_the_semiconductors": 17, "structure_from_the_learned_potential": {"lattice_angstrom": [[0.0, 5.194, 0.0], [-9.565, 0.0, 0.0], [2.402, -1.415, 40.265]], "species": ["Zr", "Zr", "Ni", "Ni", "Ni", "Ni", "Zr", "Zr", "Ga", "Ga", "Zr", "Zr", "Zr", "Ga", "N", "N", "N", "Zr", "N", "Ga", "Ga", "Ga", "N", "N", "Ga", "Ga", "N", "N", "N", "Ga", "N", "N", "Ga", "Ga", "Ga", "N", "N", "Ga", "N", "N", "Ga", "Ga", "Ga", "N", "Ga", "N", "Ga", "N", "Ga", "N", "Ga", "N", "Ga", "N", "Ga", "N", "Ga", "N", "Ga", "N", "Ga", "N", "Ga", "N", "Ga", "N", "Ga", "N", "Ga", "N", "Ga", "N", "Ga", "N", "Ga", "N", "Ga", "N", "Ga", "N", "Ga", "N", "Ga", "N", "Ga", "N", "Ga", "N", "Ga", "N", "Ga", "Ga", "Ga", "N", "N", "N", "N", "Ga", "Ga", "N", "Ga", "N", "Ga", "N", "N", "N", "Ga", "Ga", "Ga", "N", "N", "N", "Ga", "Ga", "Zr", "N", "Ga", "N", "N", "Zr", "Zr", "Ga", "Ga", "Zr", "Zr", "Ni", "Ni", "Ni", "Ni", "Zr", "Zr", "Zr", "Zr", "Zr", "Zr", "Zr", "Zr", "Ni", "Ni", "Ni", "Ni", "Zr", "Zr", "Zr", "Zr", "Zr", "Zr"], "cartesian_positions_angstrom": [[-7.088, 1.525, -16.484], [-2.386, 4.371, -16.442], [-9.564, 0.244, -15.869], [-7.24, 4.274, -15.641], [-2.447, 1.669, -15.615], [-4.81, 0.412, -15.585], [-9.568, 2.662, -15.199], [-4.818, 3.058, -14.924], [-2.273, 3.176, -13.699], [-7.334, 3.032, -13.618], [-0.013, 4.996, -13.311], [-6.442, 0.486, -13.155], [-3.135, 0.549, -13.143], [-4.81, 2.791, -12.059], [-1.417, 0.678, -11.963], [-8.154, 0.615, -11.961], [-4.799, 0.756, -11.907], [-9.551, 2.313, -11.625], [-4.788, 3.247, -10.177], [-1.57, 5.121, -10.131], [-7.996, 5.109, -10.12], [-4.786, 5.202, -10.1], [-1.464, 3.183, -10.116], [-8.099, 3.17, -10.105], [-3.128, 2.573, -9.288], [-6.437, 2.567, -9.275], [-3.164, 0.609, -9.24], [-6.405, 0.604, -9.232], [-0.002, 0.646, -9.193], [-0.005, 2.603, -8.943], [-3.184, 3.217, -7.421], [-6.381, 3.216, -7.414], [-3.184, 5.178, -7.376], [-6.38, 5.176, -7.37], [-0.001, 5.209, -7.31], [-0.0, 3.262, -7.205], [-4.782, 0.626, -6.468], [-4.781, 2.587, -6.479], [-7.957, 0.641, -6.435], [-1.611, 0.642, -6.436], [-7.927, 2.593, -6.397], [-1.64, 2.595, -6.399], [-4.782, -0.002, -4.606], [-4.783, 3.23, -4.632], [-1.598, 0.002, -4.585], [-1.604, 3.244, -4.585], [-7.967, 0.002, -4.584], [-7.962, 3.243, -4.584], [-6.377, 2.599, -3.682], [-6.377, 0.642, -3.682], [-3.188, 2.599, -3.682], [-3.188, 0.642, -3.682], [0.0, 2.599, -3.682], [0.0, 0.642, -3.682], [-3.188, 0.002, -1.841], [-3.188, 3.239, -1.841], [0.0, 0.002, -1.841], [0.0, 3.239, -1.841], [-6.377, 0.002, -1.841], [-6.377, 3.239, -1.841], [-4.783, 2.599, -0.92], [-4.783, 0.642, -0.92], [-1.594, 2.599, -0.92], [-1.594, 0.642, -0.92], [-7.971, 2.599, -0.92], [-7.971, 0.642, -0.92], [-1.594, 0.002, 0.92], [-1.594, 3.239, 0.92], [-7.971, 0.002, 0.92], [-7.971, 3.239, 0.92], [-4.783, 0.002, 0.92], [-4.783, 3.239, 0.92], [-3.188, 2.599, 1.841], [-3.188, 0.642, 1.841], [0.0, 2.599, 1.841], [0.0, 0.642, 1.841], [-6.377, 2.599, 1.841], [-6.377, 0.642, 1.841], [0.0, 0.002, 3.682], [0.0, 3.239, 3.682], [-6.377, 0.002, 3.682], [-6.377, 3.239, 3.682], [-3.188, 0.002, 3.682], [-3.188, 3.239, 3.682], [-1.596, 2.601, 4.585], [-1.602, 0.649, 4.583], [-7.968, 2.601, 4.585], [-7.964, 0.649, 4.583], [-4.782, 2.598, 4.61], [-4.783, 0.636, 4.63], [-7.933, 5.198, 6.396], [-1.631, 5.198, 6.397], [-4.782, 5.192, 6.478], [-7.962, 3.246, 6.435], [-1.603, 3.246, 6.435], [-4.782, 3.23, 6.475], [0.0, 0.672, 7.218], [0.001, 2.621, 7.321], [-6.389, 2.589, 7.371], [-6.388, 0.63, 7.406], [-3.174, 2.59, 7.372], [-3.177, 0.631, 7.406], [0.002, 5.216, 8.964], [0.002, 3.256, 9.207], [-6.426, 3.217, 9.237], [-3.14, 3.22, 9.238], [-6.448, 5.181, 9.263], [-3.114, 5.185, 9.264], [-4.783, 2.628, 10.059], [-4.782, 0.674, 10.108], [-8.095, 0.588, 10.131], [-1.466, 0.597, 10.131], [-8.013, 2.53, 10.16], [-1.55, 2.54, 10.16], [-9.563, 4.918, 11.669], [-4.79, 3.401, 11.854], [-4.787, 0.203, 11.973], [-8.211, 3.218, 12.039], [-1.351, 3.259, 12.031], [-3.118, 2.912, 13.035], [-6.443, 2.911, 13.055], [-2.037, 0.407, 13.706], [-7.645, 0.271, 13.752], [-0.005, 2.562, 13.756], [-4.796, 0.311, 14.742], [-0.11, 5.165, 15.119], [-4.787, 2.872, 15.418], [-2.48, 4.058, 15.412], [-7.063, 1.667, 15.503], [-7.255, 4.1, 16.159], [-2.323, 1.597, 16.203], [-0.796, 4.124, 17.583], [-5.591, 1.508, 17.737], [-3.926, 4.154, 17.71], [-8.768, 1.49, 17.57], [-2.356, 1.529, 19.211], [-7.188, 4.11, 19.187], [-4.764, 2.812, 19.969], [-9.565, 0.247, 19.932], [-2.363, 4.131, 19.975], [-7.186, 1.517, 19.928], [-4.759, 0.198, 20.729], [-9.574, 2.853, 20.708], [-3.191, 2.807, 22.293], [-8.037, 0.218, 22.162], [-6.323, 2.79, 22.204], [-1.567, 0.275, 22.315]]}, "structure_relaxed_in_r2scan": {"lattice_angstrom": [[0.0, 5.194, 0.0], [-9.565, 0.0, 0.0], [2.349, -1.47, 40.168]], "species": ["Zr", "Zr", "Ni", "Ni", "Ni", "Ni", "Zr", "Zr", "Ga", "Ga", "Zr", "Zr", "Zr", "Ga", "N", "N", "N", "Zr", "N", "Ga", "Ga", "Ga", "N", "N", "Ga", "Ga", "N", "N", "N", "Ga", "N", "N", "Ga", "Ga", "Ga", "N", "N", "Ga", "N", "N", "Ga", "Ga", "Ga", "N", "Ga", "N", "Ga", "N", "Ga", "N", "Ga", "N", "Ga", "N", "Ga", "N", "Ga", "N", "Ga", "N", "Ga", "N", "Ga", "N", "Ga", "N", "Ga", "N", "Ga", "N", "Ga", "N", "Ga", "N", "Ga", "N", "Ga", "N", "Ga", "N", "Ga", "N", "Ga", "N", "Ga", "N", "Ga", "N", "Ga", "N", "Ga", "Ga", "Ga", "N", "N", "N", "N", "Ga", "Ga", "N", "Ga", "N", "Ga", "N", "N", "N", "Ga", "Ga", "Ga", "N", "N", "N", "Ga", "Ga", "Zr", "N", "Ga", "N", "N", "Zr", "Zr", "Ga", "Ga", "Zr", "Zr", "Ni", "Ni", "Ni", "Ni", "Zr", "Zr", "Zr", "Zr", "Zr", "Zr", "Zr", "Zr", "Ni", "Ni", "Ni", "Ni", "Zr", "Zr", "Zr", "Zr", "Zr", "Zr"], "cartesian_positions_angstrom": [[-7.085, 1.573, -16.483], [-2.379, 4.416, -16.447], [-9.556, 0.185, -15.78], [-7.216, 4.306, -15.632], [-2.528, 1.765, -15.627], [-4.817, 0.468, -15.501], [-9.636, 2.546, -15.112], [-4.832, 3.144, -14.928], [-2.335, 3.25, -13.672], [-7.313, 3.11, -13.6], [-0.013, 4.912, -13.238], [-6.484, 0.574, -13.17], [-3.102, 0.619, -13.164], [-4.81, 2.812, -12.092], [-1.408, 0.678, -11.922], [-8.15, 0.618, -11.909], [-4.792, 0.736, -11.941], [-9.543, 2.298, -11.669], [-4.785, 3.256, -10.19], [-1.562, 5.127, -10.115], [-7.996, 5.115, -10.096], [-4.783, 5.211, -10.131], [-1.458, 3.191, -10.103], [-8.097, 3.18, -10.088], [-3.128, 2.585, -9.312], [-6.43, 2.58, -9.297], [-3.17, 0.624, -9.237], [-6.39, 0.621, -9.226], [0.0, 0.645, -9.145], [-0.002, 2.607, -8.957], [-3.183, 3.225, -7.418], [-6.379, 3.224, -7.41], [-3.186, 5.185, -7.39], [-6.375, 5.184, -7.382], [-0.0, 5.205, -7.307], [0.0, 3.26, -7.197], [-4.779, 0.634, -6.462], [-4.78, 2.595, -6.489], [-7.952, 0.643, -6.428], [-1.613, 0.644, -6.429], [-7.927, 2.596, -6.406], [-1.639, 2.597, -6.408], [-4.782, 0.0, -4.616], [-4.782, 3.232, -4.625], [-1.6, 0.001, -4.593], [-1.604, 3.242, -4.579], [-7.966, 0.001, -4.592], [-7.961, 3.242, -4.578], [-6.377, 2.599, -3.682], [-6.377, 0.642, -3.682], [-3.188, 2.599, -3.682], [-3.188, 0.642, -3.682], [0.0, 2.599, -3.682], [0.0, 0.642, -3.682], [-3.188, 0.002, -1.841], [-3.188, 3.239, -1.841], [0.0, 0.002, -1.841], [0.0, 3.239, -1.841], [-6.377, 0.002, -1.841], [-6.377, 3.239, -1.841], [-4.783, 2.599, -0.92], [-4.783, 0.642, -0.92], [-1.594, 2.599, -0.92], [-1.594, 0.642, -0.92], [-7.971, 2.599, -0.92], [-7.971, 0.642, -0.92], [-1.594, 0.002, 0.92], [-1.594, 3.239, 0.92], [-7.971, 0.002, 0.92], [-7.971, 3.239, 0.92], [-4.783, 0.002, 0.92], [-4.783, 3.239, 0.92], [-3.188, 2.599, 1.841], [-3.188, 0.642, 1.841], [0.0, 2.599, 1.841], [0.0, 0.642, 1.841], [-6.377, 2.599, 1.841], [-6.377, 0.642, 1.841], [0.0, 0.002, 3.682], [0.0, 3.239, 3.682], [-6.377, 0.002, 3.682], [-6.377, 3.239, 3.682], [-3.188, 0.002, 3.682], [-3.188, 3.239, 3.682], [-1.597, 2.599, 4.595], [-1.602, 0.646, 4.578], [-7.968, 2.599, 4.594], [-7.963, 0.646, 4.576], [-4.782, 2.598, 4.619], [-4.782, 0.636, 4.623], [-7.935, 5.196, 6.404], [-1.63, 5.197, 6.406], [-4.78, 5.194, 6.486], [-7.961, 3.244, 6.428], [-1.602, 3.244, 6.43], [-4.779, 3.231, 6.468], [0.001, 0.667, 7.214], [0.001, 2.613, 7.329], [-6.386, 2.59, 7.38], [-6.387, 0.632, 7.395], [-3.174, 2.591, 7.387], [-3.176, 0.632, 7.402], [0.002, 5.215, 8.981], [0.003, 3.251, 9.177], [-6.413, 3.224, 9.22], [-3.143, 3.225, 9.232], [-6.447, 5.183, 9.276], [-3.118, 5.186, 9.286], [-4.782, 2.623, 10.076], [-4.784, 0.668, 10.114], [-8.096, 0.591, 10.115], [-1.465, 0.597, 10.119], [-8.004, 2.531, 10.15], [-1.548, 2.536, 10.162], [-9.571, 4.894, 11.71], [-4.784, 3.374, 11.866], [-4.831, 0.194, 11.994], [-8.165, 3.224, 11.989], [-1.345, 3.242, 12.005], [-3.094, 3.026, 13.07], [-6.462, 2.868, 13.056], [-2.036, 0.485, 13.672], [-7.665, 0.245, 13.745], [0.013, 2.517, 13.769], [-4.787, 0.326, 14.759], [-0.116, 5.156, 15.142], [-4.756, 2.892, 15.391], [-2.447, 4.12, 15.42], [-7.039, 1.618, 15.51], [-7.249, 4.062, 16.157], [-2.321, 1.62, 16.203], [-0.764, 4.117, 17.583], [-5.592, 1.499, 17.72], [-3.924, 4.16, 17.696], [-8.786, 1.466, 17.571], [-2.364, 1.531, 19.177], [-7.197, 4.118, 19.156], [-4.795, 2.829, 19.928], [-9.576, 0.25, 19.912], [-2.376, 4.123, 19.951], [-7.2, 1.526, 19.938], [-4.774, 0.218, 20.692], [-9.587, 2.851, 20.671], [-3.224, 2.813, 22.228], [-8.073, 0.219, 22.125], [-6.345, 2.78, 22.2], [-1.613, 0.275, 22.252]]}}, {"contact_face": "(110)", "contact_strains_percent": [4.5, -0.9], "area_angstrom2": 49.7, "formula": "Ga54N55Ni12Zr29", "electron_barrier_eV": 0.66, "hole_barrier_eV": 2.5, "interface_energy_J_per_m2": -0.51, "rough_electron_barriers_at_the_semiconductors_upper_and_lower_faces_from_the_field_in_its_middle_eV": [0.72, 0.59], "k_mesh": [6, 4, 1], "largest_force_eV_per_angstrom": 0.107, "relaxation_settled": true, "thickest_mixed_layer_angstrom": 2.1, "contact_atoms": 41, "contact_atoms_over_3.6_angstrom_from_the_semiconductors": 20, "structure_from_the_learned_potential": {"lattice_angstrom": [[0.0, 5.194, 0.0], [-9.565, 0.0, 0.0], [-4.863, 2.225, 41.126]], "species": ["Zr", "Zr", "Ni", "Ni", "Ni", "Ni", "Zr", "Zr", "Ga", "Ga", "N", "Zr", "Zr", "N", "N", "Ga", "N", "Zr", "N", "Ga", "Ga", "Ga", "N", "N", "N", "N", "Ga", "Ga", "N", "Ga", "N", "N", "Ga", "Ga", "Ga", "N", "N", "N", "N", "Ga", "Ga", "Ga", "Ga", "N", "Ga", "N", "Ga", "N", "Ga", "N", "Ga", "N", "Ga", "N", "Ga", "N", "Ga", "N", "Ga", "N", "Ga", "N", "Ga", "N", "Ga", "N", "Ga", "N", "Ga", "N", "Ga", "N", "Ga", "N", "Ga", "N", "Ga", "N", "Ga", "N", "Ga", "N", "Ga", "N", "Ga", "N", "Ga", "N", "Ga", "N", "Ga", "Ga", "Ga", "N", "N", "N", "N", "Ga", "N", "N", "Ga", "Ga", "Ga", "N", "Ga", "Ga", "N", "N", "N", "N", "Ga", "Ga", "N", "Ga", "Ga", "Zr", "Zr", "N", "Ga", "Ga", "N", "Zr", "N", "Zr", "Zr", "Zr", "Zr", "Zr", "Ni", "Ni", "Ni", "Ni", "Zr", "Zr", "Zr", "Zr", "Zr", "Zr", "Zr", "Zr", "Ni", "Ni", "Ni", "Ni", "Zr", "Zr", "Zr", "Zr", "Zr", "Zr"], "cartesian_positions_angstrom": [[-4.786, 0.207, -16.333], [-0.006, 2.918, -15.952], [-7.128, 1.37, -15.578], [-2.435, 1.364, -15.584], [-2.401, 4.165, -15.582], [-7.17, 4.168, -15.572], [-4.783, 2.837, -14.828], [-9.562, 0.518, -13.771], [-2.094, 2.706, -13.772], [-7.477, 2.706, -13.766], [-9.565, 2.668, -13.621], [-3.154, 0.088, -13.14], [-6.406, 0.091, -13.14], [-8.207, 5.151, -12.108], [-1.355, 5.163, -12.104], [-4.778, 2.739, -12.014], [-4.778, 0.768, -11.937], [-0.006, 3.454, -11.665], [-4.783, 3.265, -10.138], [-4.782, 5.223, -10.121], [-7.963, 5.18, -10.099], [-1.604, 5.184, -10.097], [-8.076, 3.196, -10.079], [-1.493, 3.2, -10.076], [-6.389, 0.644, -9.237], [-3.178, 0.646, -9.235], [-6.419, 2.605, -9.245], [-3.148, 2.606, -9.243], [-0.0, 0.61, -9.185], [-9.566, 2.537, -9.002], [-6.382, 3.228, -7.397], [-3.184, 3.229, -7.395], [-6.38, 5.184, -7.359], [-3.186, 5.185, -7.358], [-9.565, 5.171, -7.31], [-9.565, 3.229, -7.25], [-4.783, 0.638, -6.468], [-1.603, 0.634, -6.441], [-7.963, 0.634, -6.441], [-4.783, 2.597, -6.461], [-7.941, 2.587, -6.402], [-1.624, 2.587, -6.402], [-4.782, 0.0, -4.6], [-4.783, 3.235, -4.624], [-1.597, -0.002, -4.582], [-1.601, 3.24, -4.591], [-7.968, -0.002, -4.583], [-7.965, 3.24, -4.591], [-6.377, 2.599, -3.682], [-6.377, 0.642, -3.682], [-3.188, 2.599, -3.682], [-3.188, 0.642, -3.682], [0.0, 2.599, -3.682], [0.0, 0.642, -3.682], [-3.188, 0.002, -1.841], [-3.188, 3.239, -1.841], [0.0, 0.002, -1.841], [0.0, 3.239, -1.841], [-6.377, 0.002, -1.841], [-6.377, 3.239, -1.841], [-4.783, 2.599, -0.92], [-4.783, 0.642, -0.92], [-1.594, 2.599, -0.92], [-1.594, 0.642, -0.92], [-7.971, 2.599, -0.92], [-7.971, 0.642, -0.92], [-1.594, 0.002, 0.92], [-1.594, 3.239, 0.92], [-7.971, 0.002, 0.92], [-7.971, 3.239, 0.92], [-4.783, 0.002, 0.92], [-4.783, 3.239, 0.92], [-3.188, 2.599, 1.841], [-3.188, 0.642, 1.841], [0.0, 2.599, 1.841], [0.0, 0.642, 1.841], [-6.377, 2.599, 1.841], [-6.377, 0.642, 1.841], [0.0, 0.002, 3.682], [0.0, 3.239, 3.682], [-6.377, 0.002, 3.682], [-6.377, 3.239, 3.682], [-3.188, 0.002, 3.682], [-3.188, 3.239, 3.682], [-1.6, 2.598, 4.591], [-1.6, 0.644, 4.595], [-7.964, 2.6, 4.591], [-7.963, 0.646, 4.596], [-4.783, 2.6, 4.598], [-4.786, 0.644, 4.603], [-1.614, 5.191, 6.413], [-7.94, 5.199, 6.415], [-4.79, 5.192, 6.421], [-1.62, 3.235, 6.453], [-7.943, 3.244, 6.454], [-4.787, 3.238, 6.461], [-9.554, 0.657, 7.263], [0.002, 2.601, 7.302], [-3.212, 0.628, 7.352], [-6.36, 0.646, 7.39], [-3.208, 2.582, 7.382], [-6.361, 2.605, 7.393], [-9.547, 5.202, 9.047], [-0.012, 3.264, 9.139], [-3.236, 5.154, 9.158], [-6.33, 5.226, 9.217], [-3.237, 3.2, 9.278], [-6.33, 3.268, 9.298], [-1.588, 0.603, 9.889], [-7.981, 0.74, 10.007], [-8.001, 2.759, 10.105], [-1.585, 2.563, 10.122], [-4.766, 0.617, 10.247], [-4.776, 2.57, 10.313], [-1.419, 5.052, 11.641], [-8.147, 0.716, 12.05], [-4.646, 5.107, 12.333], [-4.758, 3.015, 12.385], [-8.557, 3.336, 12.694], [-1.161, 2.321, 12.645], [-6.388, 0.512, 13.366], [-6.256, 2.561, 14.019], [-3.533, 0.335, 14.039], [-1.485, 5.065, 14.277], [-3.353, 2.519, 14.174], [-7.913, 5.091, 14.859], [-9.597, 2.445, 15.436], [-4.741, 5.178, 15.724], [-7.141, 3.731, 16.669], [-2.349, 1.262, 16.601], [-7.149, 1.318, 16.699], [-2.387, 3.757, 16.529], [-9.682, 5.074, 17.36], [-4.761, 2.544, 17.238], [-6.363, 5.105, 18.859], [-1.617, 2.5, 18.814], [-8.128, 2.506, 18.875], [-3.275, 5.1, 18.843], [-4.848, 2.508, 20.343], [-9.661, 5.083, 20.332], [-7.232, 1.196, 21.096], [-2.499, 3.789, 21.104], [-7.23, 3.796, 21.094], [-2.498, 1.203, 21.106], [-9.672, 2.483, 21.794], [-4.859, 5.103, 21.95], [-6.398, 2.49, 23.338], [-1.649, 5.066, 23.334], [-8.099, 5.064, 23.323], [-3.361, 2.495, 23.372]]}, "structure_relaxed_in_r2scan": {"lattice_angstrom": [[0.0, 5.194, 0.0], [-9.565, 0.0, 0.0], [-4.961, 2.31, 40.918]], "species": ["Zr", "Zr", "Ni", "Ni", "Ni", "Ni", "Zr", "Zr", "Ga", "Ga", "N", "Zr", "Zr", "N", "N", "Ga", "N", "Zr", "N", "Ga", "Ga", "Ga", "N", "N", "N", "N", "Ga", "Ga", "N", "Ga", "N", "N", "Ga", "Ga", "Ga", "N", "N", "N", "N", "Ga", "Ga", "Ga", "Ga", "N", "Ga", "N", "Ga", "N", "Ga", "N", "Ga", "N", "Ga", "N", "Ga", "N", "Ga", "N", "Ga", "N", "Ga", "N", "Ga", "N", "Ga", "N", "Ga", "N", "Ga", "N", "Ga", "N", "Ga", "N", "Ga", "N", "Ga", "N", "Ga", "N", "Ga", "N", "Ga", "N", "Ga", "N", "Ga", "N", "Ga", "N", "Ga", "Ga", "Ga", "N", "N", "N", "N", "Ga", "N", "N", "Ga", "Ga", "Ga", "N", "Ga", "Ga", "N", "N", "N", "N", "Ga", "Ga", "N", "Ga", "Ga", "Zr", "Zr", "N", "Ga", "Ga", "N", "Zr", "N", "Zr", "Zr", "Zr", "Zr", "Zr", "Ni", "Ni", "Ni", "Ni", "Zr", "Zr", "Zr", "Zr", "Zr", "Zr", "Zr", "Zr", "Ni", "Ni", "Ni", "Ni", "Zr", "Zr", "Zr", "Zr", "Zr", "Zr"], "cartesian_positions_angstrom": [[-4.785, 0.148, -16.332], [-0.006, 2.852, -15.974], [-7.186, 1.338, -15.541], [-2.383, 1.334, -15.548], [-2.388, 4.105, -15.57], [-7.189, 4.111, -15.56], [-4.78, 2.786, -14.865], [-9.566, 0.485, -13.799], [-2.08, 2.698, -13.728], [-7.486, 2.699, -13.723], [-9.567, 2.708, -13.596], [-3.148, 0.072, -13.166], [-6.419, 0.072, -13.163], [-8.207, 5.214, -12.077], [-1.361, 5.212, -12.078], [-4.784, 2.701, -12.051], [-4.782, 0.712, -11.933], [-0.0, 3.479, -11.672], [-4.783, 3.262, -10.159], [-4.783, 5.218, -10.137], [-7.966, 5.212, -10.109], [-1.6, 5.212, -10.11], [-8.079, 3.23, -10.04], [-1.488, 3.23, -10.04], [-6.384, 0.659, -9.226], [-3.183, 0.658, -9.226], [-6.418, 2.621, -9.266], [-3.148, 2.62, -9.267], [-0.0, 0.636, -9.16], [-9.566, 2.561, -8.998], [-6.379, 3.239, -7.39], [-3.187, 3.239, -7.39], [-6.382, 5.195, -7.375], [-3.184, 5.196, -7.375], [-9.566, 5.186, -7.322], [-9.566, 3.246, -7.226], [-4.783, 0.646, -6.464], [-1.606, 0.647, -6.434], [-7.96, 0.647, -6.434], [-4.783, 2.606, -6.47], [-7.94, 2.601, -6.407], [-1.626, 2.601, -6.408], [-4.783, 0.004, -4.614], [-4.783, 3.238, -4.615], [-1.598, 0.003, -4.595], [-1.602, 3.244, -4.578], [-7.967, 0.003, -4.595], [-7.963, 3.244, -4.578], [-6.377, 2.599, -3.682], [-6.377, 0.642, -3.682], [-3.188, 2.599, -3.682], [-3.188, 0.642, -3.682], [0.0, 2.599, -3.682], [0.0, 0.642, -3.682], [-3.188, 0.002, -1.841], [-3.188, 3.239, -1.841], [0.0, 0.002, -1.841], [0.0, 3.239, -1.841], [-6.377, 0.002, -1.841], [-6.377, 3.239, -1.841], [-4.783, 2.599, -0.92], [-4.783, 0.642, -0.92], [-1.594, 2.599, -0.92], [-1.594, 0.642, -0.92], [-7.971, 2.599, -0.92], [-7.971, 0.642, -0.92], [-1.594, 0.002, 0.92], [-1.594, 3.239, 0.92], [-7.971, 0.002, 0.92], [-7.971, 3.239, 0.92], [-4.783, 0.002, 0.92], [-4.783, 3.239, 0.92], [-3.188, 2.599, 1.841], [-3.188, 0.642, 1.841], [0.0, 2.599, 1.841], [0.0, 0.642, 1.841], [-6.377, 2.599, 1.841], [-6.377, 0.642, 1.841], [0.0, 0.002, 3.682], [0.0, 3.239, 3.682], [-6.377, 0.002, 3.682], [-6.377, 3.239, 3.682], [-3.188, 0.002, 3.682], [-3.188, 3.239, 3.682], [-1.6, 2.598, 4.603], [-1.598, 0.643, 4.585], [-7.964, 2.601, 4.602], [-7.964, 0.646, 4.586], [-4.785, 2.601, 4.609], [-4.786, 0.645, 4.59], [-1.607, 5.196, 6.421], [-7.942, 5.204, 6.42], [-4.794, 5.198, 6.424], [-1.615, 3.242, 6.443], [-7.949, 3.249, 6.442], [-4.788, 3.243, 6.453], [-9.55, 0.654, 7.268], [0.003, 2.6, 7.322], [-3.21, 0.636, 7.327], [-6.363, 0.658, 7.371], [-3.205, 2.589, 7.389], [-6.368, 2.616, 7.406], [-9.541, 5.198, 9.074], [-0.007, 3.256, 9.136], [-3.233, 5.167, 9.153], [-6.342, 5.236, 9.222], [-3.234, 3.214, 9.25], [-6.342, 3.277, 9.276], [-1.586, 0.593, 9.896], [-7.975, 0.739, 10.016], [-8.001, 2.758, 10.144], [-1.59, 2.547, 10.144], [-4.761, 0.636, 10.184], [-4.78, 2.586, 10.294], [-1.516, 4.903, 11.633], [-8.247, 0.71, 12.076], [-4.737, 5.154, 12.305], [-4.846, 3.045, 12.297], [-8.723, 3.364, 12.689], [-1.231, 2.216, 12.651], [-6.476, 0.504, 13.321], [-6.394, 2.627, 13.894], [-3.602, 0.233, 13.982], [-1.552, 5.111, 14.269], [-3.458, 2.64, 14.086], [-8.045, 5.169, 14.863], [-9.724, 2.494, 15.475], [-4.88, 5.267, 15.615], [-7.257, 3.765, 16.595], [-2.508, 1.31, 16.489], [-7.215, 1.404, 16.644], [-2.515, 3.793, 16.445], [-9.798, 5.122, 17.339], [-4.831, 2.623, 17.124], [-6.498, 5.147, 18.762], [-1.758, 2.535, 18.715], [-8.267, 2.55, 18.765], [-3.391, 5.145, 18.738], [-4.968, 2.532, 20.194], [-9.782, 5.119, 20.202], [-7.343, 1.233, 20.963], [-2.611, 3.816, 20.979], [-7.337, 3.816, 20.962], [-2.608, 1.236, 20.979], [-9.776, 2.517, 21.661], [-4.965, 5.125, 21.794], [-6.504, 2.517, 23.208], [-1.734, 5.091, 23.163], [-8.216, 5.088, 23.139], [-3.454, 2.518, 23.223]]}}], "notes_on_the_results": {"notes": ["in cells 1, 2 and 3 one or more of the contact's atoms have at least four N neighbours, as in their nitride, which the mixed layer's thickness can miss; the barrier is that of this reacted interface", "in cell 1 the two interfaces together hold much more N than the semiconductor's formula gives, as the search could add and remove atoms; a real contact with less N to draw on could have another barrier", "in all of its cells the two crystals have mixed, so the interface isn't abrupt: the barrier there is that of the mixed layer found, and not of the contact's own crystal and face, and the interface energy includes the heat of that reaction, as far as this thin cell and short search let it go", "the search could add or remove atoms at the chemical potentials given, as if from a reservoir, and the interface energy includes what that gained; had the two crystals been their only source, with pure elements left over, the same cells would give −0.36 J/m², or less if those elements reacted in turn"]}, "run_times": ["structure search with the learned potential PET-MAD, 3 runs (79 to 150 atoms): 355 to 675 s each on 16 vCPUs (AMD EPYC).", "r²SCAN relaxation in our DFT code, 3 runs (79 to 150 atoms): 141 to 714 s each on 16 vCPUs (AMD EPYC, Intel Xeon).", "r²SCAN single point in our DFT code (79 atoms): 275 s on 16 vCPUs (AMD EPYC).", "r²SCAN single point in our DFT code, 2 runs (147 to 150 atoms): 268 to 302 s each on 16 vCPUs (AMD EPYC)."]}